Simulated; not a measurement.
{"formula": "Sc6Fe", "space_group": "Pnma", "property": "orbital make-up of the electronic states", "method": {"name": "r²SCAN, with Löwdin's projections of the states", "program": "our DFT code", "known_error": "In our tests on 61 crystals, our DFT code and VASP agreed within 0.05 eV on a centre and 1 point on a share nine times in ten, but another choice of orbitals often changes a share by 10 to 60% of itself, and typically moves a centre by 0.1 eV, or by 0.3 for an early metal's d and 0.7 for a metal's p."}, "notes": ["Our DFT code projects the states on free atoms' orbitals, made orthogonal by Löwdin's method, and our own script averages over energy, so counts and shares are approximate.", "A shell's centre is the mean energy of the middle 80% of its filled states, over all its element's atoms, and its marks are the means around their 10% and 90% points. Its count includes its share of the bonds, so a formally empty shell has one too.", "Energies are from the Fermi level, and states are counted down to −12 eV, or −17 for Sc 3d. A shell may have gaps between its marks, so its centre is a mean and needn't be a level. Weight in a distant band can pull a mark far out, and the centre too.", "Densities of states are of both spins, and are converged to about 5%, except beside narrow peaks and in dips. Those at the Fermi level are averaged over about 0.1 eV, so beside a steep edge they take in its tail.", "The rest of the states lies in shells that aren't named, such as most elements' outer s, or in no orbital, as between the atoms. Most metals' empty p shells aren't projected on, so their neighbours' counts and shares take in part of that weight.", "The d shell of Sc is wide enough to take in part of the neighbours' states, so its weight in the filled states and at the Fermi level can be too high.", "The remaining notes are on the crystal's structure and ground state.", "r²SCAN puts the magnetic metals Cr, Fe and Co too low in energy beside many of their compounds, so one that has been made can seem unstable, most of all where that element is among its competing phases.", "r²SCAN can give a metal moments that are too large, or that the real one lacks, and can choose the wrong order."], "caution": "The crystal's structure or ground state is in some doubt; see the notes after the results.", "structure": {"cell": {"a": 10.904, "b": 10.088, "c": 5.791}, "sites": [["Sc", "4c", 0.0063, 0.25, 0.2286], ["Sc", "4c", 0.2562, 0.25, 0.9345], ["Sc", "8d", 0.0015, 0.5751, 0.2578], ["Sc", "8d", 0.2427, 0.5742, 0.907], ["Fe", "4c", 0.1313, 0.25, 0.5813]], "relaxed_in": "r²SCAN", "starting_structure": "a calculated one from the Alexandria database"}, "values": {"filled_shells": {"Sc 3d": {"electrons_per_atom": 1.9, "centre_eV": -1.23, "lower_mark_eV": -2.3, "upper_mark_eV": -0.3}, "Fe 3d": {"electrons_per_atom": 7.1, "centre_eV": -1.73, "lower_mark_eV": -2.2, "upper_mark_eV": -1.2}}, "states_at_the_fermi_level_per_eV_per_atom": 0.77, "mean_states_per_eV_per_atom_in_ranges_from_the_fermi_level": {"−1.5 to 0 eV": 1.01, "−0.3 to 0 eV": 0.75, "0 to 0.3 eV": 0.99, "0 to 1.5 eV": 1.49}, "shares_at_the_fermi_level_percent": {"Sc 3d": 80, "Fe 3d": 5, "the rest": 15}, "states_at_the_fermi_level_per_eV_per_atom_of_its_element": {"Sc 3d": 0.72, "Fe 3d": 0.28}}, "ground_state": {"method": "r²SCAN", "program": "our DFT code", "energy_above_hull_meV_per_atom": 106, "magnetic_order": "antiferromagnetic", "kind_of_order_is_decided_in_this_method": false}, "notes_on_the_results": {"notes": ["Within 1.5 eV of the Fermi level the density of states, per eV and atom and averaged over about 0.1 eV, is highest (2.00) at +1.20 eV. Within 1.5 eV of the Fermi level it is lowest (0.72) at −0.15 eV.", "The remaining notes are on the crystal's structure and ground state.", "The magnetic order is undecided, since the lowest states are too close to rank with confidence."]}, "run_times": {"this_property": ["Our DFT code, r²SCAN single point with density of states (28 atoms, 96 k-points, 504-point k-mesh for the density of states, spin-polarised): 18 min on 16 vCPUs (Intel Xeon)."]}}